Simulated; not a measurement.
{"formula": "Y2Pd4Pt2B", "space_group": "I4/mmm", "property": "orbital make-up of the electronic states", "method": {"name": "r²SCAN, with Löwdin's projections of the states", "program": "our DFT code", "known_error": "In our tests on 61 crystals, our DFT code and VASP agreed within 0.05 eV on a centre and 1 point on a share nine times in ten, but another choice of orbitals often changes a share by 10 to 60% of itself, and typically moves a centre by 0.1 eV, or by 0.3 for an early metal's d and 0.7 for a metal's p."}, "notes": ["Our DFT code projects the states on free atoms' orbitals, made orthogonal by Löwdin's method, and our own script averages over energy, so counts and shares are approximate.", "A shell's centre is the mean energy of the middle 80% of its filled states, over all its element's atoms, and its marks are the means around their 10% and 90% points. Its count includes its share of the bonds, so a formally empty shell has one too.", "Energies are from the Fermi level, and states are counted down to −12 eV, or −17 for Y 4d and B 2p. A shell may have gaps between its marks, so its centre is a mean and needn't be a level. Weight in a distant band can pull a mark far out, and the centre too.", "Densities of states are of both spins, and are converged to about 5%, except beside narrow peaks and in dips. Those at the Fermi level are averaged over about 0.1 eV, so beside a steep edge they take in its tail.", "The rest of the states lies in shells that aren't named, such as most elements' outer s, or in no orbital, as between the atoms. Most metals' empty p shells aren't projected on, so their neighbours' counts and shares take in part of that weight.", "The d shell of Y is wide enough to take in part of the neighbours' states, so its weight in the filled states and at the Fermi level can be too high.", "These states are calculated without spin–orbit coupling, which would split Pt 5d."], "structure": {"cell": {"a": 5.921, "c": 8.332}, "sites": [["Y", "4d", 0, 0.5, 0.25], ["Pd", "8h", 0.2595, 0.2595, 0], ["Pt", "4e", 0, 0, 0.2506], ["B", "2a", 0, 0, 0]], "relaxed_in": "r²SCAN", "starting_structure": "a calculated one from the Alexandria database"}, "values": {"filled_shells": {"Y 4d": {"electrons_per_atom": 1.9, "centre_eV": -3.84, "lower_mark_eV": -6.0, "upper_mark_eV": -1.5}, "Pd 4d": {"electrons_per_atom": 9.3, "centre_eV": -3.76, "lower_mark_eV": -5.5, "upper_mark_eV": -2.1}, "Pt 5d": {"electrons_per_atom": 8.9, "centre_eV": -4.04, "lower_mark_eV": -5.9, "upper_mark_eV": -2.2}, "B 2p": {"electrons_per_atom": 2.5, "centre_eV": -5.22, "lower_mark_eV": -7.1, "upper_mark_eV": -1.1}}, "states_at_the_fermi_level_per_eV_per_atom": 0.49, "mean_states_per_eV_per_atom_in_ranges_from_the_fermi_level": {"−1.5 to 0 eV": 0.19, "−0.3 to 0 eV": 0.31, "0 to 0.3 eV": 0.41, "0 to 1.5 eV": 0.53}, "shares_at_the_fermi_level_percent": {"Pd 4d": 30, "B 2p": 16, "Pt 5d": 15, "Y 4d": 11, "the rest": 28}, "states_at_the_fermi_level_per_eV_per_atom_of_its_element": {"Y 4d": 0.25, "Pd 4d": 0.33, "Pt 5d": 0.32, "B 2p": 0.72}}, "ground_state": {"method": "r²SCAN", "program": "our DFT code", "energy_above_hull_meV_per_atom": 0, "magnetic_order": "none"}, "notes_on_the_results": {"notes": ["Within 1.5 eV of the Fermi level the density of states, per eV and atom and averaged over about 0.1 eV, is highest (0.79) at +1.20 eV. Within 1.5 eV of the Fermi level it is lowest (0.082) at −0.65 eV."]}, "run_times": {"this_property": ["Our DFT code, r²SCAN single point with density of states (9 atoms, 9×9×9 k-mesh, 16×16×16 k-mesh for the density of states): 24 s on 16 vCPUs (AMD EPYC)."]}}